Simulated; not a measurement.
{"formula": "SrCaAg2", "space_group": "P4/mmm", "property": "Bader charges", "method": {"name": "r²SCAN, with Bader's analysis of the density", "program": "our DFT code", "known_error": "In our tests on over 100 crystals, our DFT code's and VASP's mean charges of an element differed by 0.01 e in the median, and by about 0.3 e at most, in perchlorates, where our DFT code's match a calculation with all the electrons."}, "notes": ["A Bader charge is not an oxidation state: in a salt it's usually smaller, and in an alloy it also counts how the atoms share the space.", "Our own script averages the atoms' charges, and gives any maximum of the density on a bond between two like atoms of a non-metal or metalloid to those atoms.", "Electrons between the atoms, as in an electride, count as an atom's unless the density has a maximum there."], "values": {"mean_charges_e": {"Sr": 1.28, "Ca": 1.34, "Ag": -1.31}, "mean_basin_volumes_Å3": {"Sr": 20.4, "Ca": 16.0, "Ag": 36.4}}, "structure": {"cell": {"a": 5.373, "c": 3.785}, "sites": [["Sr", "1a", 0, 0, 0], ["Ca", "1c", 0.5, 0.5, 0], ["Ag", "2e", 0, 0.5, 0.5]], "relaxed_in": "r²SCAN", "starting_structure": "a calculated one from the Alexandria database"}, "ground_state": {"method": "r²SCAN", "program": "our DFT code", "energy_above_hull_meV_per_atom": 62, "magnetic_order": "none"}, "notes_on_the_results": {"notes": ["The remaining notes are on the crystal's structure and ground state.", "Another structure of this formula, one from Alexandria in space group Amm2, lies 49 meV per atom below the crystal."]}, "run_times": {"this_property": ["Our DFT code, r²SCAN single point with Bader charges (4 atoms, 1,944 k-points): 25 s on 4 vCPUs (Intel Xeon)."]}}